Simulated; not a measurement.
{"title": "Selective deposition: the packing of a layer of SiPh(OMe)₃ [trimethoxy(phenyl)silane] on methylated amorphous SiO₂ (a model of SiOCH), with 2.8 Si–CH₃ and 1.4 OH per nm²", "series": [{"series": "Selective deposition: a layer of SiPh(OMe)₃ [trimethoxy(phenyl)silane] on each surface", "what_changes": "the surface"}, {"series": "Selective deposition: a layer of each inhibitor on methylated amorphous SiO₂ (a model of SiOCH), with 2.8 Si–CH₃ and 1.4 OH per nm²", "what_changes": "the inhibitor"}], "layer": "a layer of SiC₈H₁₁O₂ from SiPh(OMe)₃, held by Si–O bonds, in place of some of the face's H", "equation": "SiPh(OMe)₃ + H* → SiC₈H₁₁O₂* + CH₄O", "notation": "A star marks what is bound to the surface.", "method": {"slab": "The slab was cut from a glass that the learned potential PET-MAD-S 1.6 quenched from the melt, and that r²SCAN+rVV10 relaxed to zero stress. Its lower part is held, and the cut bonds there are capped with H or OH. That potential chose which silanols to condense, and CH₃ then took the place of four of the six OH that were left. One OH lies in the open, and the other is sheltered, on a Si that also bears a CH₃. r²SCAN+rVV10 relaxed that, and found none of a learned potential's annealed forms lower. For this record DFT relaxed all but the 34 held atoms of the slab's 109 (Si₂₉C₄H₂₀O₅₆), in a periodic cell of 12.05 by 12.04 Å at 91° (1.45 nm²) that is 30 Å high.", "dft": "Plane-wave PAW DFT, with a cutoff of 540 eV (around which the plane waves fade out), the Γ point alone, Gaussian smearing of 0.01 eV and a dipole correction. Each gas is one molecule in a box, at the same cutoff. Structures were converged on r²SCAN+rVV10's own forces, nearly always to 0.04 eV/Å, and to 0.1 unless a doubt says otherwise, by our optimiser, in which a learned potential only chooses the next point. Each energy is then a single point with a search for lower electronic states, magnetic ones included. The values in HSE06-D3(BJ), optB88-vdW, rev-vdW-DF2 and ωB97M-V are such single points on r²SCAN+rVV10's structures, and not those methods' own minima or saddles.", "form": "Its form is the product of a first reaction on the clean face: exchange of its OMe with the face's O–H.", "search": "Molecules were added one at a time, from 187 starts in all, which the potential PET-MAD (PET-MAD-S 1.6, learned from r²SCAN without spin), with D3(BJ) added, relaxed and ranked. In that search each took the lowest site that was left, and the earlier ones kept theirs, though DFT may have preferred other sites at each coverage. The best were also annealed from 450 K with a second learned potential. At each listed coverage DFT took a few steps from the best few of each search, and relaxed the lowest. A lower packing may exist.", "lower_forms": "In r²SCAN+rVV10, a start from the face's shape under a tert-butyl inhibitor found the cell with 2 molecules 0.51 eV lower. DFT relaxed each such form, in which molecules or protons have moved, and perhaps some of the face's own atoms and bonds. The energies below are the lowest forms', but the structures, their other properties and the run times are the first search's."}, "known_errors": ["This method's transition states missed our check against measurements: r²SCAN+rVV10 put 18 of 19, mostly of small molecules on silicon and metals, lower against the gas than experiments do, and was off by 0.38 eV on average (76% of their mean size, or 3.7 decades in a rate at 250 °C), and rev-vdW-DF2 by 0.30 eV (59%). A second check judged r²SCAN+rVV10's mean errors by pass marks that we fixed beforehand. Its measurements are mostly of small molecules, and its desorptions mostly of weakly bound ones, near 200 K. The 55 free-energy barriers to desorption from metals were 22% off, mostly too high, which passes, but is no better than guessing one value for all (rev-vdW-DF2 was 30% off, mostly too low, and misses). Without Au and Ag r²SCAN+rVV10's error is 32%, which would miss. The 31 on bare oxides and graphite were 18% off, which passes (rev-vdW-DF2 was 29% off, and misses). The 20 prefactors of desorption were 1.5 decades off, mostly too high, which only just passes, but is no better than guessing one value for all. The 16 free-energy barriers to a first reaction on metals were 26% off, mostly too low, which misses (rev-vdW-DF2 was 26% off, mostly too low, and misses). The 14 free-energy barriers to a layer's decomposition on metals were 51% off, mostly too high, which misses, and is no better than guessing one value for all (rev-vdW-DF2 was 50% off, and misses). The worst was four times too high, in a perfect layer that left its fragments no free site, and 3 more layers gave no value. The 10 chances that a precursor reacts at a collision were 4.2 decades off, too high in 8, which misses, and is no better than guessing one value for all (rev-vdW-DF2 was 4.0 decades off, too high in 8, and misses). About half of those references are our estimates from the dose that saturates a face, whereas the calculation is for its best site. The 12 chances that H₂ or CH₄ reacts at a collision with a metal were 1.6 decades off, too high in 12, which passes (rev-vdW-DF2 was 1.0 decades off, too high in 10, and passes). The 43 full layers' densities were 27% off, which misses. On metals the outcome was right for 42 of 43 molecules that react on heating, and 18 of 27 that leave whole, which misses. Another 5 of its slowest cases hadn't ended. No rate was checked for a precursor of Mo, Ru or Hf, on a native oxide, or for any precursor on a layer.", "Of 30 random early layers that were searched again, twice as hard and from another seed, 28 (nine on conductors) were compared in r²SCAN+rVV10, as the other two had since been given another form. The full layer's count changed in 10 (36%), by one molecule in seven and by two in three, so its density is rough. At the same coverage the mean energy of adding moved by 0.05 eV on average (4% of its mean size), either way. The first molecule's moved by over 0.1 eV in five, and by 0.69 eV (32%) at most.", "This is one patch of 1.5 nm² of one glass, whose sites differ from each other and from other patches'. It has strained small rings, and hollows about 5 Å deep. Its methyls are all on top, where a real low-k film also has them inside, and often pores.", "Every molecule takes one form, that of the first on the clean face, and counts only if it lies about as close to the face as that. Later reactions, such as further bonds to the face or cross-links, are left out, as are the barriers to adding each molecule. The cell holds a whole number of molecules, so the density comes in steps of 0.69 per nm². A real layer has disorder and gaps that so small a cell can't show.", "Energies are electronic ones, extrapolated to no smearing, with no zero-point, thermal or entropy terms and no spin–orbit coupling. They hold for this slab and coverage, and the slab's size wasn't varied for this case.", "These are calculated steps on ideal slabs, and no forecast of whether or where a film grows, even where the methods agree. A rule that we built on such steps called 22 of 50 published cases of selective deposition rightly (44%), where always saying “no selectivity” gets 25.", "The SiOCH slab may not be in its lowest form. "], "doubts": ["Some of these results are doubtful; see the notes after them."], "coverages": {"about": "An energy of adding is the equation's, for each molecule that was added since the row before, and is negative where that is favourable. Heights are those of each molecule's top atom above the clean face's four highest heavy atoms. The hidden share and the widest opening (a circle's diameter) are of the molecules' van der Waals spheres, seen from straight above. The spacing is the mean distance to the nearest molecule's foot. Charges are Bader's, for each molecule's largest fragment. All but the energies are r²SCAN+rVV10's.", "in_order": [{"molecules": 0, "per_nm2": 0.0, "protons_on_the_face": {"O–H": 2}, "dipole_e_Å": -0.13, "levels_from_the_vacuum_eV": {"highest_filled": -7.73, "lowest_empty": -1.43}}, {"molecules": 1, "per_nm2": 0.7, "is": "the full layer", "energy_of_adding_eV": {"r²SCAN+rVV10": -0.73, "rev-vdW-DF2": -0.67, "optB88-vdW": -0.93, "HSE06-D3(BJ)": -0.92, "ωB97M-V": -0.82}, "bonds_to_the_face": {"Si–O": {"for_each_molecule": 1.0, "mean_Å": 1.62}}, "heights_Å": [3.8], "spacing_Å": 12.0, "hidden_share": 0.33, "widest_opening_Å": 7.8, "charge_e": 0.86, "protons_on_the_face": {"O–H": 1}, "dipole_e_Å": 0.07, "levels_from_the_vacuum_eV": {"highest_filled": -6.4, "lowest_empty": -1.31}}, {"molecules": 2, "per_nm2": 1.4, "is": "one more than the full layer", "bonds_to_the_face": {"Si–O": {"for_each_molecule": 1.0, "mean_Å": 1.63}}, "heights_Å": [3.6, 4.3], "spacing_Å": 6.4, "hidden_share": 0.69, "widest_opening_Å": 3.7, "charge_e": 0.85, "dipole_e_Å": 0.41, "levels_from_the_vacuum_eV": {"highest_filled": -6.24, "lowest_empty": -1.26}}]}, "full_layer": {"criterion": "By our own criterion the layer is full once further molecules would each gain over 0.5 eV less than the first, on average. That is the least limit that we use.", "molecules": 1, "per_nm2": 0.7, "count_by_each_method_among_the_listed_coverages": {"r²SCAN+rVV10": 1, "rev-vdW-DF2": 1, "optB88-vdW": 1, "HSE06-D3(BJ)": 1, "ωB97M-V": 1}}, "values": [{"quantity": "the energy of adding the first molecule", "eV": {"r²SCAN+rVV10": -0.73, "rev-vdW-DF2": -0.67, "optB88-vdW": -0.93, "HSE06-D3(BJ)": -0.92, "ωB97M-V": -0.82}, "agreement": "The slab's 5 methods with dispersion agree on the sign, and span 0.26 eV, or 36% of r²SCAN+rVV10's value."}], "structure": {"about": "The full layer as r²SCAN+rVV10 relaxed it, in Å, without the hydrogens on carbon. The vacuum lies along +z.", "cell_in_the_plane": [[12.05, 0.0], [-0.18, 12.04]], "molecules": ["Si 12.29 0.72 16.98; C 13.89 2.84 18.01; C 14.85 3.83 17.91; C 15.53 4.04 16.71; C 15.25 3.23 15.61; C 14.29 2.23 15.72; C 13.59 2.03 16.91; C 13.84 -1.35 17.58; O 12.86 -0.79 16.71; C 10.50 -0.01 18.81; O 11.59 0.82 18.45"], "atoms_of_the_face_that_they_are_bonded_to": "O 11.17 0.93 15.83"}, "notes_on_the_results": {"doubts": ["By r²SCAN+rVV10 this form wouldn't be taken up in 100 s at 100 Pa and then stay for a second, between 100 and 300 °C, so the layer may not form.", "The layer that we call full hides 33% of the face, not counting the face's own groups, and has an opening 7.8 Å wide. Molecules in another form might fill that."]}, "run_times": ["search for a layer's packing with the learned potential PET-MAD and D3(BJ), 3 runs (131 to 175 atoms): 2 to 630 s each on 32 vCPUs (AMD EPYC).", "r²SCAN+rVV10 relaxation, with the learned potential PET-MAD choosing the steps, 2 runs (109 atoms): 17 to 69 s each on 16 vCPUs (AMD EPYC).", "r²SCAN+rVV10 single point, with a search for lower electronic states, 4 runs (109 to 151 atoms): 48 to 98 s each on 16 vCPUs (AMD EPYC).", "anneals by molecular dynamics, and relaxations with a learned potential, and not DFT, 2 runs (130 to 151 atoms): 31 to 83 s each on one shared H100.", "r²SCAN+rVV10 start of a relaxation, with the learned potential PET-MAD choosing the steps, 10 runs (130 to 151 atoms): 31 to 168 s each on 16 vCPUs (AMD EPYC, Intel Xeon).", "r²SCAN+rVV10 relaxation of a molecule in the DFT code, with the learned potential PET-MAD choosing the steps (27 atoms): 47 s on 16 vCPUs (AMD EPYC).", "r²SCAN+rVV10 single point of a molecule in the DFT code, with a search for lower electronic states (27 atoms): 59 s on 16 vCPUs (Intel Xeon).", "r²SCAN+rVV10 relaxation of a molecule in the DFT code, with the learned potential PET-MAD choosing the steps (6 atoms): 33 s on 8 vCPUs (Intel Xeon).", "r²SCAN+rVV10 single point of a molecule in the DFT code, with a search for lower electronic states (6 atoms): 35 s on 8 vCPUs (Intel Xeon).", "rev-vdW-DF2 single point, with a search for lower electronic states, 4 runs (109 to 151 atoms): 33 to 148 s each on 16 vCPUs (AMD EPYC, Intel Xeon).", "optB88-vdW single point, with a search for lower electronic states, 4 runs (109 to 151 atoms): 44 to 194 s each on 16 vCPUs (AMD EPYC, Intel Xeon).", "HSE06-D3(BJ) single point, with a search for lower electronic states (109 atoms): 12 s on one H200.", "ωB97M-V single point, with a search for lower electronic states (109 atoms): 24 s on one H200.", "HSE06-D3(BJ) single point, with a search for lower electronic states, 3 runs (109 to 151 atoms): 245 to 616 s each on 16 vCPUs (Intel Xeon).", "ωB97M-V single point, with a search for lower electronic states, 3 runs (109 to 151 atoms): 369 to 1,477 s each on 16 vCPUs (AMD EPYC, Intel Xeon).", "rev-vdW-DF2 single point of a molecule in the DFT code, with a search for lower electronic states (27 atoms): 32 s on 16 vCPUs (Intel Xeon).", "optB88-vdW single point of a molecule in the DFT code, with a search for lower electronic states (27 atoms): 37 s on 16 vCPUs (AMD EPYC).", "HSE06-D3(BJ) single point of a molecule in the DFT code, with a search for lower electronic states (27 atoms): 39 s on 16 vCPUs (AMD EPYC).", "ωB97M-V single point of a molecule in the DFT code, with a search for lower electronic states (27 atoms): 295 s on 16 vCPUs (Intel Xeon).", "rev-vdW-DF2 single point of a molecule in the DFT code, with a search for lower electronic states (6 atoms): 60 s on 8 vCPUs (Intel Xeon).", "optB88-vdW single point of a molecule in the DFT code, with a search for lower electronic states (6 atoms): 61 s on 8 vCPUs (Intel Xeon).", "HSE06-D3(BJ) single point of a molecule in the DFT code, with a search for lower electronic states (6 atoms): 27 s on 8 vCPUs (Intel Xeon).", "ωB97M-V single point of a molecule in the DFT code, with a search for lower electronic states (6 atoms): 165 s on 8 vCPUs (Intel Xeon)."]}